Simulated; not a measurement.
{"formula": "NaLi2TcO4", "space_group": "I-42m", "property": "effective masses", "method": {"name": "r²SCAN without spin–orbit coupling or phonons, as the bare bands' conductivity masses, averaged over each edge's carriers at 300 K", "program": "The DFT code and BoltzTraP2 26.3.1"}, "notes": ["A carrier's mass is the harmonic mean over directions.", "The distance to the next band is the least at one k-point, among the states within 0.1 eV of the edge.", "The masses are averaged over magnetic domains.", "The moments are held in their order, which a real crystal may have lost at 300 K. Another order, even of nearly the same energy, can halve or double a heavy mass.", "The remaining notes are on the crystal's structure and ground state.", "r²SCAN can choose the wrong magnetic order, or give one to a crystal that really has none."], "caution": "Some of these results are doubtful; see the notes after them.", "values": {"electron_mass_mₑ": 8.6, "electron_masses_by_direction_mₑ": {"in the ab plane": 6.9, "along c": 17}, "electron_density_of_states_mass_mₑ": 9.3, "effective_density_of_conduction_states_at_300_K_per_cm3": 7.1e+20, "distance_to_the_next_conduction_band_of_its_spin_eV": 0.08, "hole_mass_mₑ": 7.7, "hole_masses_by_direction_mₑ": {"in the ab plane": 10, "along c": 5.2}, "hole_density_of_states_mass_mₑ": 8.6, "effective_density_of_valence_states_at_300_K_per_cm3": 6.3e+20, "distance_to_the_next_valence_band_of_its_spin_eV": 0.0}, "structure": {"cell": {"a": 5.149, "c": 7.032}, "sites": [["Na", "2a", 0, 0, 0], ["Li", "4d", 0, 0.5, 0.25], ["Tc", "2b", 0, 0, 0.5], ["O", "8i", 0.2099, 0.2099, 0.3561]], "relaxed_in": "r²SCAN", "starting_structure": "a calculated one from the Alexandria database"}, "ground_state": {"method": "r²SCAN", "program": "dft", "energy_above_hull_meV_per_atom": 69, "magnetic_order": "antiferromagnetic"}, "notes_on_the_results": {"notes": ["The gap of these bands, 1.65 eV, is well under HSE06's, 2.95, so their edges may be other states than the real ones, or have other shapes.", "The magnetic cell is twice as large as the crystal's primitive cell. That folds the bands, so the next band can be the same one, brought from another wavevector.", "The remaining notes are on the crystal's structure and ground state.", "Without a U, the gap in r²SCAN of a compound with moments on an open d shell can be several times too narrow."], "on_the_method": {"known_error": "We have no test on magnets or on bands as narrow as its electrons' and holes', whose masses depend strongly on the functional, and whose real carriers often hop as small polarons."}}, "run_times": {"this_property": ["r²SCAN single point with band energies, 5 runs (16 atoms, 216 k-points, spin-polarised): from 11 s (bands at 4 k-points) to 77 s (bands at 320 k-points) on 16 vCPUs (Intel Xeon), summing to 3.4 min.", "BoltzTraP2, band interpolation and Boltzmann transport (16 atoms, 14 bands, 227 irreducible k-points): 7 s on 4 vCPUs (AMD EPYC).", "Together these used 54 vCPU-minutes."]}}